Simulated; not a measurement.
{"formula": "NaY(PO4)F", "space_group": "C2/m", "property": "point defect", "of": {"defect": "O vacancy", "site": ["O", "4i", 0.2411, 0, 0.992]}, "method": {"name": "HSE06 supercell at one k-point, with the atoms held where r²SCAN left them after a search in PBEsol, and corrected for its size", "program": "VASP 6.6.1, with our DFT code for the band gap and the permittivities, and pydefect 0.10.1 for the correction", "known_error": "Seven anion vacancies' levels were 0.5 eV from measured ones on average."}, "notes": ["Only the nearest neighbours are listed, so longer bonds may be left out.", "The remaining notes are on the crystal's structure and ground state.", "The gap in r²SCAN is typically 20 to 30% too narrow, by our tests."], "caution": "Some of these results are doubtful; see the notes after them.", "values": {"host_band_gap_eV": 7.52, "stable_charges": [2, 0, -2], "transition_levels": [{"charges": "+2/0", "above_valence_band_eV": 3.36, "below_conduction_band_eV": 4.16}, {"charges": "0/-2", "above_valence_band_eV": 6.79, "below_conduction_band_eV": 0.73}]}, "structure": {"cell": {"a": 8.916, "b": 6.936, "c": 6.472, "beta": 105.99}, "sites": [["Na", "4g", 0, 0.205, 0], ["Y", "4i", 0.2172, 0, 0.6175], ["P", "4i", 0.346, 0, 0.2233], ["O", "4i", 0.2411, 0, 0.992], ["O", "4i", 0.4821, 0, 0.7744], ["O", "8j", 0.1938, 0.3243, 0.6544], ["F", "4i", 0.0192, 0, 0.3096]], "relaxed_in": "r²SCAN", "starting_structure": "a calculated one from the Materials Project"}, "ground_state": {"method": "r²SCAN", "program": "our DFT code", "energy_above_hull_meV_per_atom": 2, "magnetic_order": "none"}, "notes_on_the_results": {"notes": ["Charges from +2 to −2 were calculated, in a supercell of 64 atoms whose images lie 9.5 Å apart. There, at one mean-value k-point, away from Γ, VASP relaxed 13 defect structures with PBEsol, and then, with r²SCAN, the best at each charge that the defect held. A relaxation stops, often at its first step in the second functional, once it is predicted to gain under 4 meV more in the first or 8 meV in the second, and that gain is counted. One that runs out of steps may have up to 50 meV left. The size correction (after Kumagai and Oba) uses a static permittivity of 8.4 to 12.1 by axis. Of three sites it is on the one that is lowest at a charge of +2, by 0.54 and 1.76 eV in PBEsol. Its other charges were started only there, and on another site its levels may differ.", "VASP then ran HSE06 on five of the defect's structures and on the perfect cell, with the atoms held. Those are the states that were stable in r²SCAN or might become so, and the hybrid hasn't tested any other charge. The valence-band top is the perfect cell's highest level, moved by r²SCAN's step from its k-point to the true top, and the gap of 7.5 eV is HSE06's by our DFT code.", "As the Fermi level rises through the gap, the defect's charge goes from +2 to 0, then −2. (+2/0) lies 3.36 eV above the valence-band top and 4.16 eV below the conduction-band bottom. It takes more than one electron at once (negative U), and there the charge +1 lies 0.47 eV higher. (0/−2) lies 6.79 eV above the valence-band top and 0.73 eV below the conduction-band bottom. It takes more than one electron at once (negative U), and there the charge −1 lies 0.41 eV higher.", "Counting from the valence-band top, the study from r²SCAN's energies, in the same gap, has (+2/0) at 3.21 eV; (0/−2) at 6.74 eV.", "At a charge of +2, one P atom nearby moves 1.0 Å away from the site, and then has 4 O at 1.50 to 1.68 Å. At a charge of 0, its nearest P (at first 1.53 Å away) moves about 0.2 Å inwards. At a charge of −2, one P atom nearby moves 1.1 Å, and then has 2 O at 1.65 Å.", "HSE06 often makes so wide a gap too narrow, by a few tenths of an eV or, in the widest, by over 2 eV, so levels may lie further from one edge or both than is given, and one just inside the true gap may be missed."]}, "run_times": {"this_property": ["Our DFT code, r²SCAN single point (16 atoms, 48 k-points): 9 s on 4 vCPUs (Intel Xeon).", "Our DFT code, HSE06 single point with band energies (16 atoms, 30 k-points, bands at 2 k-points): 37 s on 16 vCPUs (Intel Xeon).", "Our DFT code, r²SCAN single point with band energies (16 atoms, 100 k-points, bands at 4 k-points): 13 s on 4 vCPUs (Intel Xeon).", "Our DFT code, r²SCAN DFPT Γ-point phonons, permittivity and Born charges with their ground state (16 atoms, 48 k-points, further k-points of its own for the field's response): 28 s on 16 vCPUs (AMD EPYC).", "pydefect, finite-size charge corrections, 18 runs: 2 to 3 s each on 4 vCPUs, summing to 38 s.", "Its runs, timed or not, include those on the perfect crystal, and the semilocal search for the defect's structures."]}}